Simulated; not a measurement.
{"formula": "Cs3Sb2Br9", "space_group": "P-3m1", "property": "relaxed structure and ground state", "method": {"name": "LAK", "program": "VASP 6.6.1", "in_general": "The crystal is relaxed with density functional theory in VASP, a plane-wave PAW code, using LAK, a meta-GGA functional, with spin. DFT starts from a learned potential's guess (PET-MAD or PET-OMat) where that lies near the starting structure, and from the starting structure too where the guess goes far. A few collinear magnetic orders are tried wherever a moment survives, and the relaxation keeps the starting symmetry unless such an order lowers it. All this is at 0 K, for perfectly ordered crystals, without zero-point energy, spin–orbit coupling, a Hubbard U or long-range dispersion forces. VASP gives the energies, forces and stresses, and our own optimiser moves the atoms and the cell, with the stress corrected for the finite cutoff."}, "structure": {"cell": {"a": 7.94, "c": 9.849}, "sites": [["Cs", "1a", 0, 0, 0], ["Cs", "2d", "1/3", "2/3", 0.3265], ["Sb", "2d", "1/3", "2/3", 0.8044], ["Br", "3e", 0.5, 0, 0], ["Br", "6i", 0.1684, 0.8316, 0.6581]], "relaxed_in": "LAK", "starting_structure": "a measured one from the Crystallography Open Database", "before_relaxation": {"space_group": "P-3m1", "cell": {"a": 7.93, "c": 9.716}, "sites": [["Cs", "1a", 0, 0, 0], ["Cs", "2d", "1/3", "2/3", 0.315], ["Sb", "2d", "1/3", "2/3", 0.82], ["Br", "3e", 0.5, 0, 0], ["Br", "6i", 0.163, 0.837, 0.655]]}}, "values": {"volume_Å3_per_atom": 38.41, "density_g_per_cm3": 4.2, "formation_energy_eV_per_atom": -1.326, "band_gap_eV": 2.24, "least_direct_gap_eV": 2.24, "magnetic_order": "none"}, "measured": ["Measured at an unlisted temperature: a = 7.930 Å and c = 9.716 Å (Izvestiya Akademii Nauk SSSR, Neorganicheskie Materialy 29, 410, 1993; COD 1537138). The relaxed volume is 1.6% larger. In the measured cell, the relaxed fractional coordinates put every atom within 0.16 Å of its measured place."], "notes_on_the_results": {"notes": ["Relaxed Cs₃Sb₂Br₉: space group P-3m1, 14 atoms in the primitive cell, 38.41 Å³ per atom, 4.20 g/cm³", "Neighbours: Cs1 has 12 Br (6 at 3.97 and 6 at 4.09 Å) [CsBr₁₂ cuboctahedron]. Cs2 has 12 Br (3 at 3.95, 6 at 3.97 and 3 at 3.98 Å) [CsBr₁₂ cuboctahedron]. Sb has 6 Br (3 at 2.69 and 3 at 2.99 Å). Br1 has 2 Sb at 2.99 Å (180° apart) and 4 Cs (2 at 3.95 and 2 at 3.97 Å). Br2 has 1 Sb at 2.69 Å and 4 Cs (2 at 3.97, 1 at 3.98 and 1 at 4.09 Å).", "DFT ends in this structure both from the starting structure and from a learned potential's guess.", "Formation energy: −1.326 eV per atom, from bcc Cs (space group Im-3m), rhombohedral Sb (space group R-3m) and solid Br₂ (space group Cmce).", "Magnetism: no moments survive from a start with parallel spins.", "Band gap (LAK): 2.24 eV, direct, at Γ. The conduction bands are as low at a point near k = (0, 0.26, 0.35), to within 0.01 eV. Here k is in the reciprocal axes of the conventional cell."]}, "run_times": {"this_calculation": ["VASP, LAK single point, 2 runs (14 atoms, 18 k-points, spin-polarised, light settings): 13 min each on 4 vCPUs (AMD EPYC).", "The learned potential PET-OMat, finite-difference Hessian to precondition DFT's relaxation, 3 runs (14 atoms): 10 to 14 s each on 4 vCPUs (AMD EPYC), summing to 37 s.", "VASP, LAK relaxation, 2 runs (14 atoms): 4.0 min (36 k-points, 3 steps) and 4.8 min (18 k-points, 5 steps) on 16 vCPUs.", "VASP, LAK relaxation (14 atoms, 9 k-points, 5 steps): 19 min on 4 vCPUs (AMD EPYC).", "VASP, LAK single point with band energies (14 atoms, 18 k-points, bands at 77 k-points): 9.8 min on 16 vCPUs (AMD EPYC).", "Together these used 8.0 vCPU-hours."]}}